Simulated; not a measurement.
{"formula": "Rb2AuTaS4", "space_group": "Fddd", "property": "electric field gradients and quadrupole couplings", "method": {"name": "r²SCAN+rVV10", "program": "dft", "known_error": "These runs use's own PAW data, which differ from the ground state's."}, "notes": ["The gradients are for atoms at rest. Vzz is the tensor's principal value of largest size. A coupling is the size of eQVzz/h, for the isotope's tabulated quadrupole moment Q (Stone, IAEA, INDC(NDS)-0833, 2021).", "Spin–orbit coupling is left out, which can move the gradients at and beside Au and Ta. In our tests it moved some heavy elements' by next to nothing, and Bi's in Bi₂Se₃ by over half.", "The remaining notes are on the crystal's structure and ground state.", "The gap in r²SCAN+rVV10 is typically 20 to 30% too narrow, by our tests."], "caution": "Some of these results are doubtful; see the notes after them.", "structure": {"origin_choice": 2, "cell": {"a": 5.78, "b": 13.448, "c": 23.487}, "sites": [["Rb", "16g", 0.125, 0.125, 0.3017], ["Au", "8a", 0.125, 0.125, 0.125], ["Ta", "8b", 0.125, 0.125, 0.625], ["S", "32h", 0.0962, 0.2727, 0.8185]], "relaxed_in": "r²SCAN+rVV10", "starting_structure": "a calculated one from the Alexandria database"}, "values": {"sites": {"Rb": {"Vzz_1e21_V_per_m2": 3.35, "asymmetry": 0.94, "isotope": "87Rb", "quadrupole_coupling_size_MHz": 10.8, "highest_NQR_line_MHz": 6.15}, "Au": {"Vzz_1e21_V_per_m2": -15.4, "asymmetry": 0.21, "Vzz_axis": "along a", "isotope": "197Au", "quadrupole_coupling_size_MHz": 204, "highest_NQR_line_MHz": 103}, "Ta": {"Vzz_1e21_V_per_m2": -5.25, "asymmetry": 0.79, "isotope": "181Ta", "quadrupole_coupling_size_MHz": 402, "highest_NQR_line_MHz": 80.5}, "S": {"Vzz_1e21_V_per_m2": 7.9, "asymmetry": 0.36, "isotope": "33S", "quadrupole_coupling_size_MHz": 13.3, "highest_NQR_line_MHz": 6.77}}}, "ground_state": {"method": "r²SCAN+rVV10", "program": "dft", "energy_above_hull_meV_per_atom": 41, "magnetic_order": "none"}, "notes_on_the_results": {"notes": ["By Löwdin's projections in the DFT code, Au's d orbitals hold 9.67 electrons, and dxy + dx²−y² − (dxz + dyz)/2 − dz² is +0.06, with z along the axis of Vzz. These counts move charge from anions to cations, so they compare only between sites with like neighbours, and to about 0.03 electron. A positive imbalance makes Vzz more positive, but uneven p orbitals, which aren't counted, often outweigh it.", "The gradient at Au is less sure than the known error says. Those of linear gold(I) were 11 to 38% too small, and those of square-planar gold(III) up to 1.9 mm/s off, most of all where the measured one is near zero.", "Where the asymmetry is near 1, Vzz's sign and axis say little."]}, "run_times": {"this_property": ["r²SCAN+rVV10 single point with electric field gradients (16 atoms, 120 k-points): 34 s on 4 vCPUs (Intel Xeon).", "r²SCAN+rVV10 single point (16 atoms, 120 k-points): 18 s on 16 vCPUs (Intel Xeon).", "Together these used 7.1 vCPU-minutes."]}}